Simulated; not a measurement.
{"formula": "TiV3O9", "space_group": "Cc", "property": "relaxed structure and formation energy", "method": {"name": "r²SCAN+U (U = 1.4 eV on Ti and 1 eV on V)", "program": "dft", "known_error": "On oxides and halides with a U in our tests, it missed measured formation enthalpies by 0.03 eV per atom and volumes by 1% on average. Its competing phases and elements may have used any of our builds. Put on one zero, their energies agreed within 0.13 meV per atom in nine of ten, but about one magnetic run in fifty ended in another state."}, "notes": ["A learned potential took the relaxation's first steps, and DFT finished it. No distortion of lower symmetry was looked for, except any that an order of spins or orbitals brings, so the crystal may be unstable against one.", "The hull is built from a list of measured and predicted phases of these elements, in the same method. Most of those were relaxed by a learned potential and then loosely by DFT, which in a few left the potential's cell as it was.", "The energies of the metals with a U, and of O₂, F₂ and Cl₂, each have a shift that is fitted to measured formation enthalpies.", "A label such as V1 counts that element's sites, in the structure's order.", "The formation energy is relative to Ti's fitted energy, V's fitted energy and O₂'s fitted energy.", "Our list of phases has no other structure of this formula, so none was compared.", "In our tests on six oxides and oxyhalides of Ti or V with one d electron, the gap in r²SCAN with a U was 0.1 to 0.7 eV too narrow in three, but about 0.8 too wide in the three whose measured gaps are only 0.1 to 0.2 eV.", "r²SCAN+U can choose the wrong magnetic order, or give one to a crystal that really has none.", "A U can give moments to a compound with one d electron that really has none, as it does the metal SrVO₃, and VO₂, whose ions really pair."], "caution": "Some of these results are doubtful; see the notes after them.", "values": {"formation_energy_eV_per_atom": -2.533, "energy_above_hull_meV_per_atom": 46, "band_gap_eV": 0.35, "gap_is_direct": false, "least_direct_gap_eV": 0.54, "density_g_per_cm3": 2.85, "volume_Å3_per_atom": 15.43, "magnetic_order": "ferromagnetic", "kind_of_order_is_decided_in_this_method": false, "net_moment_μB_per_formula_unit": 1.0, "dimensions_of_bonding": 3, "is_polar": true, "nearest_neighbours_Å": {"V–O": 1.68, "Ti–O": 1.92}, "neighbours": {"Ti": "6 O at 1.92 to 2.01 Å [TiO₆ octahedron]", "V1": "4 O at 1.70 to 1.83 Å [VO₄ tetrahedron, angles 99 to 117°]", "V2 and V3": "4 O at 1.68 to 1.79 Å [VO₄ tetrahedron, angles 106 to 112°]", "O1, O2, O3, O7, O8 and O9": "1 V at 1.68 to 1.71 Å and 1 Ti at 1.92 to 2.01 Å (V–O–Ti 136 to 154°)", "O4 and O5": "2 V at 1.71 to 1.83 Å (156 to 176° apart)", "O6": "2 V at 1.74 and 1.79 Å (146° apart)"}, "shortest_distances_of_other_pairs_Å": {"V–V": 3.38, "Ti–V": 3.4}, "lowest_mixture_of_other_formulas": [{"formula": "TiV2O7", "space_group": "Pa-3", "share_of_atoms": 0.769, "formation_energy_eV_per_atom": -2.614, "structure_is_from": "the Materials Project"}, {"formula": "VO2", "space_group": "P2_1/c", "share_of_atoms": 0.231, "formation_energy_eV_per_atom": -2.465, "structure_is_from": "our own calculations"}], "energy_above_that_mixture_meV_per_atom": 46}, "structure": {"cell": {"a": 14.106, "b": 6.979, "c": 10.124, "beta": 126.38}, "sites": [["Ti", "4a", 0, 0.2448, 0], ["V", "4a", 0.122, 0.4045, 0.813], ["V", "4a", 0.2529, 0.0284, 0.7527], ["V", "4a", 0.3684, 0.3984, 0.6767], ["O", "4a", 0.016, 0.355, 0.8392], ["O", "4a", 0.0832, 0.4531, 0.1502], ["O", "4a", 0.1428, 0.1008, 0.0914], ["O", "4a", 0.1919, 0.1824, 0.8141], ["O", "4a", 0.2449, 0.4921, 0.5018], ["O", "4a", 0.3278, 0.1636, 0.6968], ["O", "4a", 0.3495, 0.1224, 0.4046], ["O", "4a", 0.4087, 0.4691, 0.3404], ["O", "4a", 0.4776, 0.381, 0.6549]], "relaxed_in": "r²SCAN+U (U = 1.4 eV on Ti and 1 eV on V)", "before_relaxation": {"source": "a calculated one from the Alexandria database", "space_group": "Cc", "cell": {"a": 14.459, "b": 7.084, "c": 10.362, "beta": 126.48}, "sites": [["Ti", "4a", 0, 0.2449, 0], ["V", "4a", 0.1202, 0.4047, 0.8118], ["V", "4a", 0.2527, 0.0291, 0.7519], ["V", "4a", 0.3666, 0.3978, 0.6735], ["O", "4a", 0.0182, 0.3506, 0.8445], ["O", "4a", 0.0791, 0.4485, 0.1484], ["O", "4a", 0.1399, 0.0982, 0.0933], ["O", "4a", 0.1959, 0.1858, 0.8168], ["O", "4a", 0.2427, 0.491, 0.502], ["O", "4a", 0.3267, 0.1627, 0.6939], ["O", "4a", 0.3503, 0.1234, 0.4001], ["O", "4a", 0.4109, 0.4694, 0.338], ["O", "4a", 0.4724, 0.3818, 0.6461]]}}, "notes_on_the_results": {"notes": ["Through its 6 O, Ti shares corners with 6 V. Through its 4 O, each V shares corners with 2 Ti and 2 V (V–O–V 146 to 176°).", "The magnetic order is undecided, since the lowest states are too close to rank with confidence.", "Occupations of the d shells' natural orbitals, out of 1 for each spin, with U = 1.4 eV on Ti and 1 eV on V: Ti, majority 0.29, 0.28, 0.18, 0.16, 0.15 and minority 0.28 × 2, 0.16, 0.15 × 2; V1, majority 0.84, 0.33, 0.31, 0.28, 0.25 and minority 0.30, 0.28, 0.24, 0.23, 0.15; V2, majority 0.38, 0.34, 0.33 × 2, 0.29 and minority 0.35, 0.33, 0.31, 0.28, 0.27; V3, majority 0.42, 0.35, 0.33, 0.31, 0.30 and minority 0.34, 0.33, 0.30, 0.28, 0.25.", "The electrons with a U may settle in several states, and this is the lowest that a search found in this cell.", "The band gap is indirect, from the zone-boundary point k = (1, 0, 0) to Γ. Both edges of the gap belong to the majority spin. The least direct gap within one spin lies at Γ. Here k is in the reciprocal axes of the conventional cell."]}, "run_times": {"relaxation_and_ground_state": ["The learned potential PET-OMat, first guess at the structure, which DFT may not use (26 atoms): 12 s on 4 vCPUs (AMD EPYC).", "r²SCAN+U single point, 6 runs (26 atoms): from 13 s (16 k-points, spin-polarised, light settings) to 2.4 min (24 k-points, spin-polarised) on 4 vCPUs, summing to 6.3 min.", "r²SCAN+U single point (26 atoms, 128 k-points, spin-polarised): 5 s on one H100 GPU.", "r²SCAN+U single point, 12 runs (spin-polarised): from 17 s (26 atoms, 48 k-points, light settings) to 76 s (52 atoms, 60 k-points) on 16 vCPUs (AMD EPYC), summing to 8.8 min.", "r²SCAN+U search for the lowest filling of the orbitals, 2 runs (26 atoms, spin-polarised, light settings): 20 s (12 k-points) and 81 s (2×2×2 k-mesh) on 4 vCPUs.", "r²SCAN+U relaxation, 2 runs (26 atoms): 99 s (108 k-points, 6 steps) and 3.4 min (48 k-points, spin-polarised, 9 steps) on 4 vCPUs (AMD EPYC).", "r²SCAN+U relaxation, 2 runs (26 atoms): 31 s (48 k-points, 7 steps) and 3.1 min (240 k-points, 3 steps) on 16 vCPUs (Intel Xeon).", "r²SCAN+U single point with band energies (26 atoms, 108 k-points, bands at 108 k-points, spin-polarised): 4.2 min on 16 vCPUs (Intel Xeon).", "r²SCAN+U single point with band energies (26 atoms, 108 k-points, bands at 17 k-points, spin-polarised): 4.0 min on 4 vCPUs (Intel Xeon Platinum 8488C).", "Together these used 5.6 vCPU-hours and 5 s of an H100."]}}